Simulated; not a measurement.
{"formula": "Na2Ag2US4", "space_group": "C2/m", "property": "Bader charges", "method": {"name": "r²SCAN, with Bader's analysis of the density", "program": "our DFT code", "known_error": "In our tests on over 100 crystals, our DFT code's and VASP's mean charges of an element differed by 0.01 e in the median, and by about 0.3 e at most, in perchlorates, where our DFT code's match a calculation with all the electrons."}, "notes": ["Sites are numbered by element in the order of the structure's list, and are given only where an element's atoms differ by 0.05 e or more.", "A Bader charge is not an oxidation state: in a salt it's usually smaller, and in an alloy it also counts how the atoms share the space.", "Our own script averages the atoms' charges, and gives any maximum of the density on a bond between two like atoms of a non-metal or metalloid to those atoms.", "The values leave out spin–orbit coupling.", "The remaining notes are on the crystal's structure and ground state.", "A partly filled 5f shell has several states in r²SCAN, and a calculation can end in one that is up to 0.1 eV per atom above the lowest, with another gap and another ranking of the magnetic orders.", "The ground state's moments on uranium are the spins alone, without the orbital moments that spin–orbit coupling brings. The real moments on uranium, and their order, may be quite different, or they may vanish.", "r²SCAN puts the filled 5f levels of uranium too high and the empty ones too low, so the real gap may be much wider than r²SCAN's.", "With spin–orbit coupling a gap in r²SCAN is usually too narrow, so it needn't be nearer the real one than the gap without.", "r²SCAN can choose the wrong magnetic order, or give one to a crystal that really has none."], "caution": "The crystal's structure or ground state is in some doubt; see the notes after the results.", "structure": {"cell": {"a": 14.998, "b": 4.048, "c": 7.588, "beta": 118.95}, "sites": [["Na", "4i", 0.1519, 0, 0.5465], ["Ag", "4i", 0.3256, 0, 0.0454], ["U", "2a", 0, 0, 0], ["S", "4i", 0.2078, 0, 0.2094], ["S", "4i", 0.486, 0, 0.7418]], "relaxed_in": "r²SCAN", "starting_structure": "a calculated one from the Alexandria database"}, "values": {"mean_charges_e": {"Na": 0.87, "Ag": 0.3, "U": 2.07, "S": -1.11}, "charges_of_unlike_sites_e": {"S1": -1.07, "S2": -1.14}, "mean_basin_volumes_Å3": {"Na": 10.3, "Ag": 20.4, "U": 19.4, "S": 30.2}}, "ground_state": {"method": "r²SCAN", "program": "our DFT code", "energy_above_hull_meV_per_atom": 42, "magnetic_order": "ferromagnetic", "kind_of_order_is_decided_in_this_method": false}, "notes_on_the_results": {"notes": ["The remaining notes are on the crystal's structure and ground state.", "The magnetic order is undecided, since the lowest states are too close to rank with confidence.", "The magnetic order is in doubt, since the runs that ranked the orders may have filled the orbitals differently."]}, "run_times": {"this_property": ["Our DFT code, r²SCAN single point with Bader charges (9 atoms, 200 k-points, spin-polarised): 41 s on 16 vCPUs (Intel Xeon)."]}}